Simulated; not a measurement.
{"formula": "InRhTeO6", "space_group": "P-31c", "property": "refractive index and optical absorption", "method": {"name": "r²SCAN by independent particles, moved to HSE06's gap, without excitons, local fields, phonons or spin–orbit coupling", "program": "dft", "known_error": "In our tests on 54 crystals with direct gaps over 1.2 eV, it missed the refractive index measured below the gap by 3% on average, while Abbe numbers were about a quarter too high, and absorption near the edge was often only half the measured."}, "notes": ["If p, d or f levels of Te form a band edge, spin–orbit coupling mixes them, which can brighten a weak or forbidden transition, though not one that parity forbids, and can shrink the spread between polarisations.", "The onsets share the error of HSE06's gap. In our tests on 13 compounds of Ru, Rh or Os without moments, to which it gave under 2.3 eV, HSE06's gap was always wider than the measured one, by 0.35 eV on average.", "The remaining notes are on the crystal's structure and ground state.", "The gap of an oxide of Zn, Cd, In or tetravalent Sn in r²SCAN is often half the real one."], "caution": "Some of these results are doubtful; see the notes after them.", "structure": {"cell": {"a": 5.159, "c": 9.139}, "sites": [["In", "2b", 0, 0, 0], ["Rh", "2c", "1/3", "2/3", 0.25], ["Te", "2d", "2/3", "1/3", 0.25], ["O", "12i", 0.0122, 0.3589, 0.6335]], "relaxed_in": "r²SCAN", "starting_structure": "a calculated one from the Alexandria database"}, "values": {"refractive_index_at_long_wavelengths": 2.19, "electronic_permittivity": 4.79, "refractive_index_at_589_nm": 2.27, "refractive_index_at_589_nm_by_polarisation": {"across c": 2.35, "along c": 2.11}, "birefringence_at_long_wavelengths": 0.201, "birefringence_at_589_nm": 0.238, "abbe_number": null, "onset_of_direct_absorption_at_1_per_μm_eV": 3.12, "onset_above_band_gap_eV": 0.78, "onset_of_direct_absorption_at_10_per_μm_eV": 3.77, "direct_absorption_at_589_nm_per_μm": 0, "efficiency_of_an_ideal_solar_cell_0.5_μm_thick_by_direct_absorption_percent": 4.1}, "ground_state": {"method": "r²SCAN", "program": "dft", "energy_above_hull_meV_per_atom": 0, "magnetic_order": "none"}, "notes_on_the_results": {"notes": ["Every transition is moved up by 1.25 eV, which makes the least direct gap 2.66 eV, as in HSE06. The band gap in HSE06 is 2.34 eV, and without phonons nothing is absorbed between the two.", "The transition across r²SCAN's least direct gap, at Γ, is weak: its Kane energy 2|p|²/m is 0.10 eV, as a mean over polarisations (0.14 across c and 0.00 along c). That is summed over the 4 transitions within about 0.03 eV of the lowest. The first transition at that point whose mean Kane energy is 1 eV or more lies 1.57 eV higher.", "Direct absorption that is under 1 per μm, but can still matter in a thick piece, begins at the least direct gap of 2.66 eV.", "Some polarisation reaches 1 per μm at 3.01 eV, and at 3.28 eV all of them do, a spread of 0.27 eV. By axis, it is first reached at 3.01 eV across c and 3.28 eV along c.", "Up to 10 eV, the mean ε₂, smoothed, has peaks of 3.0 at 4.8 eV and 8.2 at 7.2 eV.", "The mean index rises by 0.0745 from 656 to 486 nm, for an Abbe number of 17.1, which doesn't count, since the crystal absorbs at or near those wavelengths.", "Sunlight (AM1.5G) offers 8.4 mA/cm² above the band gap of 2.34 eV, of which a film 500 nm thick on a mirror, with no reflection at its front, absorbs 2.2 by direct transitions. With only the radiative loss of a perfect absorber with that gap, a film's efficiency would be 4.1%. With so indirect a gap a real film also absorbs with a phonon's help, as silicon does, and could be far more efficient.", "Spin–orbit coupling, which is left out, narrows the least direct gap by 0.05 eV, and may move the onsets by as much."]}, "run_times": {"this_property": ["HSE06 single point with band energies (18 atoms, 75 k-points, bands at 4 k-points): 35 s on 16 vCPUs (AMD EPYC).", "r²SCAN single point with independent-particle optics, 2 runs (18 atoms, 75 k-points): 18 s (1 k-point for the optics, 33 empty bands) and 4.7 min (59 empty bands) on 4 vCPUs (AMD EPYC).", "Together these used 29 vCPU-minutes."]}}